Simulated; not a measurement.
{"formula": "Ag4Br3Cl2", "space_group": "C2/c", "property": "orbital make-up of the electronic states", "method": {"name": "r²SCAN+rVV10, with Löwdin's projections of the states", "program": "our DFT code", "known_error": "In our tests on 61 crystals, our DFT code and VASP agreed within 0.05 eV on a centre and 1 point on a share nine times in ten, but another choice of orbitals often changes a share by 10 to 60% of itself, and typically moves a centre by 0.1 eV, or by 0.3 for an early metal's d and 0.7 for a metal's p."}, "notes": ["Our DFT code projects the states on free atoms' orbitals, made orthogonal by Löwdin's method, and our own script averages over energy, so counts and shares are approximate.", "A shell's centre is the mean energy of the middle 80% of its filled states, over all its element's atoms, and its marks are the means around their 10% and 90% points. Its count includes its share of the bonds, so a formally empty shell has one too.", "Energies are from the Fermi level, and states are counted down to −12 eV, or −17 for Br 4p and Cl 3p. A shell may have gaps between its marks, so its centre is a mean and needn't be a level. Weight in a distant band can pull a mark far out, and the centre too.", "Densities of states are of both spins, and are converged to about 5%, except beside narrow peaks and in dips. Those at the Fermi level are averaged over about 0.1 eV, so beside a steep edge they take in its tail.", "The rest of the states lies in shells that aren't named, such as most elements' outer s, or in no orbital, as between the atoms. Most metals' empty p shells aren't projected on, so their neighbours' counts and shares take in part of that weight.", "These states are calculated without spin–orbit coupling, which would split Br 4p."], "caution": "The crystal's structure or ground state is in some doubt; see the notes after the results.", "structure": {"cell": {"a": 17.644, "b": 6.825, "c": 7.291, "beta": 102.61}, "sites": [["Ag", "8f", 0.0547, 0.2469, 0.1104], ["Ag", "8f", 0.1686, 0.2471, 0.789], ["Br", "4e", 0, 0.9106, 0.25], ["Br", "8f", 0.1077, 0.4267, 0.4541], ["Cl", "8f", 0.194, 0.0681, 0.1146]], "relaxed_in": "r²SCAN+rVV10", "starting_structure": "a calculated one from the Alexandria database"}, "values": {"filled_shells": {"Ag 4d": {"electrons_per_atom": 9.8, "centre_eV": -2.69, "lower_mark_eV": -4.2, "upper_mark_eV": -1.1}, "Br 4p": {"electrons_per_atom": 5.5, "centre_eV": -2.86, "lower_mark_eV": -4.7, "upper_mark_eV": -0.5}, "Cl 3p": {"electrons_per_atom": 5.6, "centre_eV": -2.8, "lower_mark_eV": -4.6, "upper_mark_eV": -0.6}}, "states_at_the_fermi_level_per_eV_per_atom": 0.78, "mean_states_per_eV_per_atom_in_ranges_from_the_fermi_level": {"−1.5 to 0 eV": 0.95, "−0.3 to 0 eV": 0.87, "0 to 0.3 eV": 0.37, "0 to 1.5 eV": 0.075}, "shares_at_the_fermi_level_percent": {"Br 4p": 41, "Ag 4d": 39, "Cl 3p": 18, "the rest": 2}, "states_at_the_fermi_level_per_eV_per_atom_of_its_element": {"Ag 4d": 0.69, "Br 4p": 0.96, "Cl 3p": 0.64}}, "ground_state": {"method": "r²SCAN+rVV10", "program": "our DFT code", "energy_above_hull_meV_per_atom": 22, "magnetic_order": "none"}, "notes_on_the_results": {"notes": ["Within 1.5 eV of the Fermi level the density of states, per eV and atom and averaged over about 0.1 eV, is highest (1.09) at −0.45 eV. Within 1.5 eV of the Fermi level it is lowest (0.000) at +1.20 eV.", "The remaining notes are on the crystal's structure and ground state.", "The crystal's relaxation moved far from the starting structure.", "By the formula's charges, there are holes on its Ag or its anions, which r²SCAN+rVV10 may spread too far. So the real crystal may have moments or a gap, as most other salts with such holes do in our calculations."]}, "run_times": {"this_property": ["Our DFT code, r²SCAN+rVV10 single point with density of states (18 atoms, 180 k-points, 1,089-point k-mesh for the density of states): 1.9 min on 16 vCPUs (Intel Xeon)."]}}